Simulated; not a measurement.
{"formula": "Pd3Ag4Au4", "space_group": "Amm2", "property": "plasma frequency and Fermi velocity", "method": {"name": "r²SCAN", "program": "The DFT code and BoltzTraP2 26.3.1", "known_error": "In our tests on 28 metals, its plasma frequencies missed the measured ones by 13% in the median and were mostly too high, most of all in the magnets Fe and FeSn, at 1.7 and 2.6 times the measured."}, "notes": ["BoltzTraP2 interpolated the bands from 484 irreducible k-points. The sums over the Fermi surface are at 300 K, without spin–orbit coupling. The plasma frequency is Drude's, unscreened. All electrons are taken to have one mean free path λ, which isn't calculated. Correlations that make electrons heavier are left out."], "values": {"plasma_frequency_eV": 5.13, "rms_fermi_velocity_1e5_m_per_s": 7.74, "resistivity_times_mean_free_path_1e-16_ohm_m2": 15.4, "lowest_plasma_frequency_eV": 4.44, "highest_plasma_frequency_eV": 5.44, "resistivity_times_mean_free_path_along_best_axis_1e-16_ohm_m2": 14.1, "resistivity_times_mean_free_path_along_worst_axis_1e-16_ohm_m2": 18.1}, "structure": {"cell": {"a": 8.038, "b": 4.019, "c": 11.952}, "sites": [["Pd", "2a", 0, 0, 0], ["Pd", "4c", 0.2552, 0, 0.1623], ["Ag", "2a", 0, 0, 0.3312], ["Ag", "2b", 0.5, 0, 0.3345], ["Ag", "4c", 0.255, 0, 0.8328], ["Au", "2a", 0, 0, 0.6642], ["Au", "2b", 0.5, 0, 0.6592], ["Au", "4c", 0.2532, 0, 0.4983]], "relaxed_in": "r²SCAN", "starting_structure": "a calculated one from the Alexandria database"}, "ground_state": {"method": "r²SCAN", "program": "dft", "energy_above_hull_meV_per_atom": 75, "magnetic_order": "none"}, "notes_on_the_results": {"notes": ["The plasma frequency is 5.44 eV along c, 5.44 along b and 4.44 along a, with a root mean square of 5.13. On their own k-mesh, these sums have 0.29 states per eV and atom at the Fermi level.", "The resistivity times λ is 14.1 × 10⁻¹⁶ Ω m² along c, 14.5 along b and 18.1 along a, with a harmonic mean of 15.4.", "The remaining notes are on the crystal's structure and ground state.", "Another structure of this formula, one from Alexandria in space group C2/m, lies 64 meV per atom below the crystal."]}, "run_times": {"this_property": ["r²SCAN single point with band energies, 5 runs (11 atoms, 240 k-points): from 13 s (bands at 81 k-points) to 53 s (bands at 484 k-points) on 16 vCPUs, summing to 2.2 min.", "BoltzTraP2, band interpolation and Boltzmann transport, 3 runs (11 atoms, 6 bands): from 11 s (484 irreducible k-points) to 13 s (193 irreducible k-points) on 4 vCPUs (Intel Xeon), summing to 37 s.", "Together these used 38 vCPU-minutes."]}}